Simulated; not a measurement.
{"formula": "SrAu2F12", "space_group": "P-4m2", "property": "Seebeck coefficient against doping and temperature", "of": {"carriers": "electrons"}, "method": {"name": "Boltzmann equation at a constant relaxation time, on r²SCAN's bands with spin–orbit coupling and without rVV10", "program": "The DFT code and BoltzTraP2 26.3.1", "known_error": "In our only tests with gaps over 1 eV in r²SCAN, on three oxides and TiCoSb, whose gaps reach 2.2 eV, it fell short of all 14 measured coefficients, typically by a third."}, "notes": ["BoltzTraP2 interpolated the bands from 52 k-points that symmetry leaves distinct, and misses further points near the edges by about 1 meV.", "Each mass is that of one parabolic band with as many electrons and the same conductivity or Seebeck coefficient.", "The values without an axis are for grains of all orientations side by side.", "While one sign of carrier conducts, the coefficient depends on how the relaxation time changes with energy, and not on its length. The second set of values has scattering in proportion to the density of states, which in doped crystals missed measurements by more, nearly always falling short, and sometimes had the wrong sign.", "The highest power factor is sought among the dopings of 10¹⁷ to 10²¹ per cm³ that give the coefficient the carriers' own sign, and leave the Fermi level within 0.5 eV of the gap.", "Doping only moves the Fermi level in the static crystal's bands, which is crude at 10²¹ per cm³. Phonon drag and polarons are left out, and whether the crystal can be so doped or so heated isn't calculated.", "The remaining notes are on the crystal's structure and ground state.", "In our tests on compounds of Rh, Ir, Pd, Pt or Au with oxygen or a halogen, the gap in r²SCAN+rVV10 was typically 30 to 50% narrower than HSE06's, which may itself be too wide.", "With spin–orbit coupling a gap in r²SCAN+rVV10 is usually too narrow, so it needn't be nearer the real one than the gap without."], "values": {"net_doping_per_cm3": [1e+18, 1e+19, 1e+20, 1e+21], "seebeck_coefficient_microvolt_per_K": {"300 K": [-598, -401, -221, -95], "600 K": [-719, -521, -326, -148], "900 K": [-772, -574, -376, -185]}, "seebeck_coefficient_with_scattering_by_density_of_states_microvolt_per_K": {"300 K": [-503, -307, -128, -23], "600 K": [-621, -424, -230, -67], "900 K": [-694, -496, -300, -118]}, "seebeck_coefficient_by_axis_microvolt_per_K": {"a": {"300 K": [-599, -403, -223, -96], "600 K": [-722, -524, -330, -153], "900 K": [-774, -576, -378, -186]}, "c": {"300 K": [-596, -400, -220, -94], "600 K": [-714, -516, -321, -141], "900 K": [-768, -570, -373, -182]}}, "conductivity_over_relaxation_time_1e18_per_ohm_m_s": {"300 K": [0.014, 0.14, 1.4, 11], "600 K": [0.01, 0.1, 0.99, 8.2], "900 K": [0.007, 0.07, 0.68, 5.9]}, "conductivity_over_relaxation_time_by_axis_1e18_per_ohm_m_s": {"a": {"300 K": [0.013, 0.13, 1.2, 9.9], "600 K": [0.0092, 0.092, 0.9, 7.5], "900 K": [0.0064, 0.064, 0.63, 5.5]}, "c": {"300 K": [0.018, 0.18, 1.7, 13], "600 K": [0.012, 0.12, 1.2, 9.6], "900 K": [0.0081, 0.081, 0.8, 6.8]}}, "fermi_level_above_the_conduction_band_bottom_eV": {"300 K": [-0.11, -0.05, 0.02, 0.12], "600 K": [-0.3, -0.18, -0.05, 0.09], "900 K": [-0.52, -0.34, -0.16, 0.03]}, "conductivity_mass_in_electron_masses": {"300 K": [2.0, 2.0, 2.1, 2.6], "600 K": [2.8, 2.8, 2.8, 3.4], "900 K": [4.0, 4.1, 4.1, 4.8]}, "seebeck_mass_in_electron_masses": {"300 K": [2.2, 2.3, 2.5, 3.4], "600 K": [2.9, 2.9, 2.9, 3.0], "900 K": [2.9, 2.9, 2.9, 2.8]}, "highest_power_factor_over_relaxation_time_1e10_W_per_m_K2_s": {"300 K": 10, "600 K": 18, "900 K": 20}, "doping_at_that_power_factor_per_cm3": {"300 K": 7e+20, "600 K": 7e+20, "900 K": 1e+21}, "seebeck_coefficient_at_that_power_factor_microvolt_per_K": {"300 K": -111, "600 K": -171, "900 K": -188}, "gap_of_these_bands_eV": 2.19}, "structure": {"cell": {"a": 6.08, "c": 6.505}, "sites": [["Sr", "1a", 0, 0, 0], ["Au", "2g", 0, 0.5, 0.2587], ["F", "2g", 0, 0.5, 0.549], ["F", "2g", 0, 0.5, 0.9637], ["F", "8l", 0.2087, 0.2647, 0.2491]], "relaxed_in": "r²SCAN+rVV10", "starting_structure": "a guess, made by putting other elements into another crystal's structure, and relaxing or resizing it with learned potentials"}, "ground_state": {"method": "r²SCAN+rVV10", "program": "dft", "energy_above_hull_meV_per_atom": 0, "magnetic_order": "none"}, "notes_on_the_results": {"notes": ["The bands have a gap of 2.19 eV, against a gap of 2.29 eV without spin–orbit coupling.", "Within 0.3 eV of their bottom, the conduction bands have minima at M (one valley), at M (one valley, 0.06 eV higher) and at Γ (one valley, 0.10 eV higher). Valleys with a barrier of under 15 meV between them count as one."]}, "run_times": {"this_property": ["r²SCAN single point, 2 runs (15 atoms): 10 s (36 k-points) and 21 s (150 k-points) on 4 vCPUs (AMD EPYC).", "r²SCAN single point with band energies, 2 runs (15 atoms, 36 k-points): 19 s (bands at 22 k-points) and 23 s (bands at 46 k-points) on 4 vCPUs (AMD EPYC).", "r²SCAN+SOC single point with band energies, 2 runs (15 atoms, 36 k-points): 17 s (bands at 24 k-points) and 34 s (bands at 64 k-points) on 16 vCPUs (AMD EPYC).", "BoltzTraP2, band interpolation and Boltzmann transport (15 atoms, 20 bands, 52 irreducible k-points): 6 s on 4 vCPUs (AMD EPYC).", "BoltzTraP2, band interpolation and search for valleys (15 atoms, 20 bands, 52 irreducible k-points): 2 s on 4 vCPUs (AMD EPYC).", "Together these used 19 vCPU-minutes."]}}